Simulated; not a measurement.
{"formula": "Zr6RhIn", "space_group": "R-3", "property": "relaxed structure and formation energy", "method": {"name": "r²SCAN", "program": "dft", "known_error": "On alloys and other crystals with few anions or none in our tests, it missed measured formation enthalpies by 0.05 eV per atom and volumes by 1.5% on average. Its competing phases and elements may have used any of our builds. Put on one zero, their energies agreed within 0.13 meV per atom in nine of ten, but about one magnetic run in fifty ended in another state."}, "notes": ["A learned potential took the relaxation's first steps, and DFT finished it. No distortion of lower symmetry was looked for, except any that an order of spins or orbitals brings, so the crystal may be unstable against one.", "The hull is built from a list of measured and predicted phases of these elements, in the same method. Most of those were relaxed by a learned potential and then loosely by DFT, which in a few left the potential's cell as it was.", "In our tests the cohesive energies of 22 transition metals missed by 0.4 eV per atom on average, and a compound carries its elements' errors in proportion.", "The states at the Fermi level are averaged over about 0.1 eV.", "The formation energy is relative to ω-Zr (lower in r²SCAN than its usual form), fcc Rh and tetragonal In.", "Our list of phases has no other structure of this formula, so none was compared."], "values": {"formation_energy_eV_per_atom": -0.303, "energy_above_hull_meV_per_atom": 67, "cohesive_energy_eV_per_atom": 5.55, "band_gap_eV": 0.0, "states_at_fermi_level_per_eV_per_atom": 1.06, "unenhanced_sommerfeld_coefficient_mJ_per_K2_per_mol_of_atoms": 2.5, "density_g_per_cm3": 7.4, "volume_Å3_per_atom": 21.45, "magnetic_order": "none", "dimensions_of_bonding": 3, "is_polar": false, "nearest_neighbours_Å": {"Zr–Zr": 2.75, "Zr–Rh": 2.78, "Zr–In": 3.14}, "neighbours": {"Zr": "8 Zr at 2.75 to 3.34 Å, 2 Rh at 2.78 and 3.40 Å and 2 In at 3.14 and 3.15 Å", "Rh": "12 Zr (6 at 2.78 and 6 at 3.40 Å) [distorted icosahedron]", "In": "12 Zr (6 at 3.14 and 6 at 3.15 Å)"}, "lowest_mixture_of_other_formulas": [{"formula": "Zr3In", "space_group": "Pm-3m", "share_of_atoms": 0.5, "formation_energy_eV_per_atom": -0.298, "structure_is_from": "the Materials Project"}, {"formula": "Zr7Rh3", "space_group": "P6_3mc", "share_of_atoms": 0.417, "formation_energy_eV_per_atom": -0.532, "structure_is_from": "Alexandria"}, {"formula": "Zr", "share_of_atoms": 0.083}], "energy_above_that_mixture_meV_per_atom": 67}, "structure": {"cell": {"a": 8.143, "c": 8.967}, "sites": [["Zr", "18f", 0.0134, 0.2434, 0.2236], ["Rh", "3a", 0, 0, 0], ["In", "3b", 0, 0, 0.5]], "relaxed_in": "r²SCAN", "before_relaxation": {"source": "a calculated one from the Alexandria database", "space_group": "R-3", "cell": {"a": 8.096, "c": 9.082}, "sites": [["Zr", "18f", 0.0088, 0.2438, 0.232], ["Rh", "3a", 0, 0, 0], ["In", "3b", 0, 0, 0.5]]}}, "notes_on_the_results": {"notes": ["No lower state came from starting with parallel or opposed spins."]}, "run_times": {"relaxation_and_ground_state": ["The learned potential PET-MAD, first guess at the structure, which DFT may not use (8 atoms): 12 s on 4 vCPUs (Intel Xeon).", "r²SCAN single point, 9 runs (8 atoms): from 8 s (54 k-points, spin-polarised) to 24 s (196 k-points, spin-polarised, light settings) on 4 vCPUs (AMD EPYC), summing to 2.5 min.", "r²SCAN single point, 8 runs (spin-polarised, light settings): from 7 s (16 atoms, 98 k-points) to 22 s (8 atoms, 196 k-points) on 16 vCPUs (AMD EPYC), summing to 1.7 min.", "r²SCAN relaxation (8 atoms, 250 k-points, 6 steps): 10 s on 16 vCPUs (AMD EPYC).", "r²SCAN single point with band energies (8 atoms, 250 k-points, bands at 222 k-points): 9 s on 16 vCPUs (AMD EPYC).", "Together these used 43 vCPU-minutes."]}}